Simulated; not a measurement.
{"material": "amorphous SiO₂/largely crystalline HfO₂ with an oxide layer of 50% Sc and 50% V", "family": "dipole layers between amorphous silica and largely crystalline hafnia", "design": {"dopant": "Sc", "codopant": "V", "share": 50}, "added_cations_1e14_per_cm2": {"Sc": 3.63, "V": 3.63}, "method": "Learned potentials made this structure. NEP89 quenched the two films, and PET-MAD relaxed them, and then, with every mass set to 25 u, melted the middle of the stack at 5000 K, held it at 3200 K for 4.5 ps, cooled it to 1400 K in 9 ps and then to 100 K, and relaxed it. r²SCAN at 500 eV (PAW, Γ point, dipole correction) then relaxed it for up to 12 steps, towards 0.12 eV/Å. Atoms tagged 0 stayed where the potentials put them, and those tagged 2 moved as one body. The undoped stacks' and crystalline oxides' values were calculated beforehand in the DFT code, with the same PAW files. A threshold shift is the vacuum step of a blank, which is the same stack with a layer of HfO₂, less this stack's.", "check_against_measurements": "This method missed its check: for six elements, differences between mean shifts were 0.32 V off, where 0.25 was allowed and predicting no change gives 0.44. That supports a large change's direction, and not its size. The other quantities are unchecked. Measured with Sc alone, in other stacks: −0.05 V for a whole film of its oxide, with fixed charge taken out (Adachi et al., ECS Transactions 11(4), 157, 2007). No measured shift was compared for V.", "limits": "There is no silicon channel, gate metal or fixed charge, and the layer was put at the interface by hand. The potentials have no explicit long-range electrostatics. PET-MAD's energies favour large dipoles more than r²SCAN's do, so it probably exaggerates differences between layers. The slab's free faces can set its gap. The melt's height is fixed by an assumed volume for each oxide, which the added thickness mostly repeats.", "note": "This is one small glass. Its step scatters from glass to glass by 0.6 to 1.2 V, depending on the layer, so only the mean of many is a prediction. A state's shares are as the DFT code divides it among the atoms, and another division would give other shares.", "zero_of_the_shifts": "The blank only adds HfO₂ to HfO₂, which should shift nothing, yet its vacuum step lies 0.26 ± 0.05 V from that of the stack with no layer, for an unknown cause. So the zero of these shifts is unsure by about that much, and those from the blank were mostly more negative than the measured ones. This layer's mean shift is negative from the blank and positive from the stack with no layer, so the calculation doesn't show which way it moves a threshold.", "threshold_shift_of_all_cells_V": {"mean": -0.174, "standard_error": 0.071, "cells": 126, "mean_from_the_stack_with_no_layer": 0.092}, "r2SCAN": {"vacuum_step_hafnia_less_silica_eV": -0.258, "slab_gap_eV": 1.415, "highest_filled_state_shares": {"O": 0.95, "Si": 0.0, "Hf": 0.04, "Sc": 0.0, "V": 0.0}, "lowest_empty_state_shares": {"O": 0.27, "Si": 0.01, "Hf": 0.01, "Sc": 0.0, "V": 0.7}, "threshold_shift_V": -1.008, "largest_force_left_eV_per_angstrom": 0.077, "dopants": {"Sc": {"effective_coordination_number": 5.14, "oxygen_bond_angstrom": 2.091, "share_of_its_oxygens_on_Si": 0.14, "share_of_its_oxygens_on_Hf": 0.67}, "V": {"effective_coordination_number": 3.55, "oxygen_bond_angstrom": 1.717, "share_of_its_oxygens_on_Si": 0.21, "share_of_its_oxygens_on_Hf": 0.36}}, "Si_O_Si_bridges": 44, "oxygens_on_one_Si": 8, "O_O_bonds": 0}, "structure_from_the_learned_potentials": {"cell_angstrom": [10.5, 10.5, 29.0], "elements": "O O Si O O O O O O Si Si O Si Si Si O O O Si O O O Si O O O Si Si O O Si O O O Si O Si O O Si O O O O O Si O Si O Si Si O O Si Si Si O O O O O Si O O O O Si Si O O O O Hf O O Hf Hf O O Hf O O O Hf O O O O O O O O O Hf O O O Hf Hf O O Hf O Hf O O Hf O Hf O Hf O O O Hf O Hf Hf O O O O O Hf Hf O Hf Hf Hf Hf O O O O O O Hf O O O O Hf O O O O O O Sc O V O O O Sc O O O O V O V Sc O Sc O V O", "tags": "011110111000001011111011111000010110111000100010011000110110111011010101211221211111222112112222112221111222212121111222221121121111112211222222111111111111111111111111", "positions_angstrom": [[4.499, 5.243, 7.886], [2.24, 2.895, 9.331], [6.226, 4.41, 11.486], [2.449, 6.944, 16.343], [1.367, 2.719, 11.744], [5.368, 9.921, 7.716], [7.442, 5.371, 11.045], [7.875, 9.79, 11.665], [8.726, 7.447, 10.231], [0.792, 3.009, 8.537], [7.914, 2.068, 6.263], [8.447, 5.785, 8.396], [2.76, 0.124, 5.522], [0.438, 2.083, 5.752], [7.711, 6.331, 9.737], [2.792, 8.955, 5.109], [2.302, 4.98, 11.177], [10.378, 9.148, 10.925], [10.233, 7.525, 10.826], [4.79, 7.686, 17.0], [9.7, 1.152, 11.564], [0.823, 3.657, 5.368], [3.638, 9.12, 11.143], [5.822, 1.004, 9.723], [6.685, 8.853, 13.718], [5.024, 4.82, 10.468], [2.618, 3.286, 10.84], [3.788, 9.513, 7.91], [1.086, 4.467, 7.818], [6.609, 2.054, 5.258], [2.963, 7.455, 5.94], [3.112, 10.325, 12.154], [4.731, 3.863, 5.632], [5.592, 4.357, 13.02], [4.879, 5.918, 9.281], [4.02, 1.155, 5.104], [2.317, 6.582, 10.574], [1.558, 0.764, 14.205], [5.227, 8.84, 11.492], [8.201, 5.135, 6.939], [9.337, 1.757, 5.509], [6.716, 5.608, 6.37], [6.635, 2.878, 11.233], [8.079, 3.522, 6.967], [2.84, 0.066, 7.142], [6.01, 0.874, 8.132], [6.226, 6.815, 9.257], [5.057, 2.26, 5.79], [9.622, 5.495, 6.169], [10.236, 2.625, 11.262], [5.495, 1.736, 11.123], [3.342, 8.028, 7.417], [1.396, 0.926, 5.062], [5.08, 5.308, 6.357], [3.161, 0.41, 13.666], [0.372, 10.13, 14.646], [7.493, 1.018, 7.453], [3.542, 1.999, 13.854], [2.696, 7.837, 11.561], [1.676, 6.366, 5.956], [3.549, 6.714, 9.584], [6.394, 9.637, 12.326], [10.142, 2.851, 9.637], [4.261, 6.503, 5.559], [3.505, 9.55, 9.565], [10.008, 9.751, 13.348], [0.707, 5.04, 6.306], [9.465, 10.092, 11.868], [0.707, 1.94, 7.334], [4.016, 2.501, 11.196], [5.08, 1.998, 7.403], [5.745, 0.679, 12.346], [9.066, 4.705, 22.399], [5.414, 10.211, 20.08], [8.572, 2.333, 19.811], [3.815, 2.119, 23.504], [7.315, 2.12, 23.506], [4.696, 10.341, 17.454], [5.564, 6.068, 23.879], [8.989, 10.08, 17.236], [1.991, 9.933, 20.375], [9.701, 7.438, 19.849], [3.897, 5.144, 18.209], [0.312, 7.085, 16.119], [0.311, 8.842, 22.123], [9.067, 3.263, 23.928], [3.814, 8.841, 22.12], [5.426, 7.454, 19.685], [7.372, 0.733, 17.715], [3.818, 6.12, 21.921], [7.255, 5.966, 18.405], [1.882, 7.236, 19.472], [7.309, 8.84, 22.121], [9.059, 9.954, 22.406], [7.312, 6.121, 21.921], [9.06, 0.82, 23.879], [2.185, 4.838, 20.252], [0.652, 8.866, 19.306], [5.562, 9.958, 22.409], [7.319, 3.591, 22.113], [2.064, 3.261, 23.922], [0.046, 1.712, 19.896], [1.071, 5.929, 14.551], [3.334, 8.939, 16.402], [8.846, 5.024, 20.258], [0.315, 6.122, 21.919], [5.567, 4.708, 22.398], [5.563, 0.823, 23.885], [0.311, 7.364, 23.509], [9.241, 10.316, 20.403], [3.813, 7.366, 23.509], [0.175, 5.837, 17.598], [9.059, 8.509, 23.933], [5.643, 4.798, 20.337], [5.682, 1.912, 17.386], [6.085, 2.165, 19.391], [7.692, 7.065, 19.956], [0.313, 2.118, 23.503], [2.062, 6.066, 23.875], [3.817, 3.59, 22.111], [2.063, 0.819, 23.876], [0.311, 0.871, 21.92], [6.459, 3.776, 17.454], [7.179, 3.934, 19.39], [7.309, 7.365, 23.51], [4.421, 4.869, 15.487], [0.286, 5.6, 19.565], [2.062, 9.953, 22.404], [7.38, 0.594, 19.846], [3.751, 6.299, 19.799], [10.207, 8.501, 17.472], [3.578, 6.943, 13.952], [2.124, 1.888, 19.778], [7.353, 8.883, 16.433], [3.82, 0.871, 21.922], [2.062, 8.508, 23.932], [3.474, 0.424, 19.304], [9.805, 0.314, 15.626], [7.31, 0.871, 21.922], [0.315, 3.591, 22.109], [5.56, 8.512, 23.938], [2.066, 4.705, 22.398], [9.063, 6.068, 23.877], [5.565, 3.265, 23.924], [5.564, 2.573, 15.258], [10.451, 0.412, 18.385], [0.916, 6.934, 9.837], [3.837, 9.963, 14.737], [0.554, 4.914, 12.817], [2.37, 9.587, 18.018], [4.654, 3.58, 14.308], [1.252, 8.938, 15.296], [7.66, 8.963, 19.056], [0.38, 3.547, 19.0], [5.609, 5.703, 17.129], [2.014, 2.957, 16.31], [0.319, 3.297, 14.342], [9.101, 7.456, 15.004], [10.446, 6.651, 12.151], [2.861, 5.944, 14.934], [9.596, 3.853, 12.019], [1.797, 2.73, 14.712], [2.425, 3.49, 18.57], [3.83, 2.093, 18.041], [5.844, 8.879, 18.246], [6.639, 6.479, 15.387], [7.44, 7.876, 15.058], [2.748, 4.185, 13.968]]}, "structure_after_r2SCAN": {"cell_angstrom": [10.5, 10.5, 29.0], "elements": "O O Si O O O O O O Si Si O Si Si Si O O O Si O O O Si O O O Si Si O O Si O O O Si O Si O O Si O O O O O Si O Si O Si Si O O Si Si Si O O O O O Si O O O O Si Si O O O O Hf O O Hf Hf O O Hf O O O Hf O O O O O O O O O Hf O O O Hf Hf O O Hf O Hf O O Hf O Hf O Hf O O O Hf O Hf Hf O O O O O Hf Hf O Hf Hf Hf Hf O O O O O O Hf O O O O Hf O O O O O O Sc O V O O O Sc O O O O V O V Sc O Sc O V O", "tags": "011110111000001011111011111000010110111000100010011000110110111011010101211221211111222112112222112221111222212121111222221121121111112211222222111111111111111111111111", "positions_angstrom": [[4.499, 5.243, 7.886], [2.222, 2.904, 9.336], [6.198, 4.546, 11.502], [2.373, 7.26, 16.294], [1.329, 2.841, 11.737], [5.368, 9.921, 7.716], [7.41, 5.513, 11.054], [7.814, 9.919, 11.597], [8.716, 7.544, 10.14], [0.792, 3.009, 8.537], [7.914, 2.068, 6.263], [8.447, 5.785, 8.396], [2.76, 0.124, 5.522], [0.438, 2.083, 5.752], [7.703, 6.404, 9.704], [2.792, 8.955, 5.109], [2.257, 5.088, 11.1], [10.312, 9.309, 10.839], [10.219, 7.681, 10.735], [4.673, 8.038, 17.011], [9.634, 1.303, 11.578], [0.823, 3.657, 5.368], [3.589, 9.247, 11.132], [5.828, 1.096, 9.715], [6.632, 9.073, 13.702], [5.012, 4.92, 10.457], [2.581, 3.39, 10.823], [3.788, 9.513, 7.91], [1.086, 4.467, 7.818], [6.609, 2.054, 5.258], [2.963, 7.455, 5.94], [3.044, 10.481, 12.101], [4.731, 3.863, 5.632], [5.522, 4.552, 13.014], [4.872, 5.985, 9.256], [4.02, 1.155, 5.104], [2.292, 6.7, 10.518], [1.457, 0.985, 14.101], [5.176, 8.981, 11.477], [8.201, 5.135, 6.939], [9.337, 1.757, 5.509], [6.716, 5.608, 6.37], [6.605, 3.014, 11.242], [8.079, 3.522, 6.967], [2.84, 0.066, 7.142], [6.01, 0.874, 8.132], [6.222, 6.877, 9.188], [5.057, 2.26, 5.79], [9.622, 5.495, 6.169], [10.204, 2.757, 11.246], [5.471, 1.871, 11.091], [3.342, 8.028, 7.417], [1.396, 0.926, 5.062], [5.08, 5.308, 6.357], [3.069, 0.636, 13.594], [0.275, 10.365, 14.574], [7.493, 1.018, 7.453], [3.449, 2.234, 13.766], [2.654, 7.954, 11.511], [1.676, 6.366, 5.956], [3.556, 6.799, 9.563], [6.344, 9.796, 12.291], [10.121, 2.906, 9.612], [4.261, 6.503, 5.559], [3.472, 9.621, 9.539], [9.948, 9.872, 13.288], [0.707, 5.04, 6.306], [9.401, 10.229, 11.814], [0.707, 1.94, 7.334], [3.994, 2.625, 11.154], [5.08, 1.998, 7.403], [5.697, 0.825, 12.322], [8.961, 5.11, 22.386], [5.298, 10.597, 20.033], [8.479, 2.701, 19.798], [3.709, 2.523, 23.491], [7.209, 2.524, 23.493], [4.586, 10.711, 17.403], [5.458, 6.472, 23.866], [8.903, 10.445, 17.191], [1.861, 10.32, 20.355], [9.586, 7.806, 19.823], [3.77, 5.519, 18.198], [0.217, 7.403, 16.12], [0.205, 9.246, 22.11], [8.962, 3.668, 23.915], [3.709, 9.246, 22.107], [5.321, 7.825, 19.676], [7.276, 1.081, 17.689], [3.713, 6.524, 21.908], [7.148, 6.333, 18.376], [1.772, 7.62, 19.478], [7.204, 9.244, 22.108], [8.954, 10.358, 22.393], [7.207, 6.526, 21.908], [8.955, 1.224, 23.865], [2.092, 5.218, 20.241], [0.519, 9.239, 19.304], [5.457, 10.362, 22.396], [7.214, 3.995, 22.099], [1.958, 3.665, 23.909], [-0.061, 2.078, 19.878], [0.947, 6.18, 14.557], [3.233, 9.282, 16.404], [8.734, 5.41, 20.241], [0.21, 6.526, 21.906], [5.462, 5.112, 22.384], [5.458, 1.227, 23.872], [0.206, 7.769, 23.496], [9.164, 10.68, 20.371], [3.708, 7.77, 23.496], [0.128, 6.184, 17.606], [8.953, 8.914, 23.92], [5.554, 5.186, 20.309], [5.582, 2.258, 17.404], [6.01, 2.531, 19.387], [7.567, 7.429, 19.94], [0.208, 2.522, 23.49], [1.957, 6.47, 23.862], [3.712, 3.994, 22.098], [1.958, 1.223, 23.863], [0.205, 1.275, 21.906], [6.334, 4.128, 17.439], [7.08, 4.301, 19.381], [7.204, 7.77, 23.497], [4.283, 5.131, 15.465], [0.183, 5.971, 19.577], [1.957, 10.357, 22.391], [7.288, 0.957, 19.835], [3.637, 6.683, 19.789], [10.098, 8.852, 17.443], [3.451, 7.154, 13.883], [2.007, 2.254, 19.765], [7.272, 9.181, 16.417], [3.715, 1.275, 21.908], [1.957, 8.913, 23.918], [3.349, 0.789, 19.28], [9.703, 0.582, 15.521], [7.205, 1.276, 21.909], [0.21, 3.995, 22.096], [5.454, 8.916, 23.925], [1.961, 5.109, 22.384], [8.958, 6.472, 23.864], [5.46, 3.67, 23.911], [5.424, 2.852, 15.256], [10.328, 0.798, 18.331], [0.913, 7.095, 9.753], [3.749, 10.216, 14.683], [0.487, 5.098, 12.82], [2.26, 9.95, 17.998], [4.523, 3.839, 14.3], [1.164, 9.218, 15.278], [7.548, 9.331, 19.047], [0.282, 3.921, 18.997], [5.494, 6.033, 17.142], [1.927, 3.127, 16.253], [0.209, 3.528, 14.323], [8.998, 7.679, 15.008], [10.458, 6.825, 12.065], [2.73, 6.214, 14.92], [9.577, 4.026, 11.942], [1.689, 2.939, 14.66], [2.321, 3.857, 18.592], [3.744, 2.473, 18.063], [5.74, 9.255, 18.235], [6.496, 6.769, 15.394], [7.349, 8.137, 15.074], [2.616, 4.42, 13.94]]}, "run_times": ["melt and quench of 2 cells with the learned potential PET-MAD, 64 runs (168 atoms): 1,994 to 5,073 s each on 4 vCPUs (AMD EPYC, Intel Xeon).", "r²SCAN relaxation, 128 runs (168 atoms): 128 to 999 s each on 16 vCPUs (AMD EPYC, Intel Xeon).", "HSE06 single point, 4 runs (168 atoms): 721 to 1,553 s each on 16 vCPUs (AMD EPYC, Intel Xeon)."]}